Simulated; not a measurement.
{"material": "amorphous SiO₂/largely crystalline HfO₂ with an oxide layer of 75% La and 25% P", "family": "dipole layers between amorphous silica and largely crystalline hafnia", "design": {"dopant": "La", "codopant": "P", "share": 25}, "added_cations_1e14_per_cm2": {"La": 5.44, "P": 1.81}, "method": "Learned potentials made this structure. NEP89 quenched the two films, and PET-MAD relaxed them, and then, with every mass set to 25 u, melted the middle of the stack at 5000 K, held it at 3200 K for 4.5 ps, cooled it to 1400 K in 9 ps and then to 100 K, and relaxed it. r²SCAN at 500 eV (PAW, Γ point, dipole correction) then relaxed it for up to 12 steps, towards 0.12 eV/Å. Atoms tagged 0 stayed where the potentials put them, and those tagged 2 moved as one body. The undoped stacks' and crystalline oxides' values were calculated beforehand in the DFT code, with the same PAW files. A threshold shift is the vacuum step of a blank, which is the same stack with a layer of HfO₂, less this stack's. In trials with P alone, no chain of bonds joined the silica to the hafnia in 3 of 16 cells. The shift of such a cell is that of two separate faces with the oxide between them, and not of a bonded gate stack.", "check_against_measurements": "This method missed its check: for six elements, differences between mean shifts were 0.32 V off, where 0.25 was allowed and predicting no change gives 0.44. That supports a large change's direction, and not its size. The other quantities are unchecked. No measured shift was compared for P.", "limits": "There is no silicon channel, gate metal or fixed charge, and the layer was put at the interface by hand. The potentials have no explicit long-range electrostatics. PET-MAD's energies favour large dipoles more than r²SCAN's do, so it probably exaggerates differences between layers. The slab's free faces can set its gap. The melt's height is fixed by an assumed volume for each oxide, which the added thickness mostly repeats.", "note": "This is one small glass. Its step scatters from glass to glass by 0.6 to 1.2 V, depending on the layer, so only the mean of many is a prediction. A state's shares are as the DFT code divides it among the atoms, and another division would give other shares.", "zero_of_the_shifts": "The blank only adds HfO₂ to HfO₂, which should shift nothing, yet its vacuum step lies 0.26 ± 0.05 V from that of the stack with no layer, for an unknown cause. So the zero of these shifts is unsure by about that much, and those from the blank were mostly more negative than the measured ones.", "threshold_shift_of_all_cells_V": {"mean": -0.515, "standard_error": 0.074, "cells": 128, "mean_from_the_stack_with_no_layer": -0.25}, "r2SCAN": {"vacuum_step_hafnia_less_silica_eV": -1.017, "slab_gap_eV": 3.654, "highest_filled_state_shares": {"O": 0.94, "Si": 0.0, "Hf": 0.05, "La": 0.0, "P": 0.0}, "lowest_empty_state_shares": {"O": 0.41, "Si": 0.0, "Hf": 0.59, "La": 0.0, "P": 0.0}, "threshold_shift_V": -0.4, "largest_force_left_eV_per_angstrom": 0.083, "dopants": {"La": {"effective_coordination_number": 5.32, "oxygen_bond_angstrom": 2.422, "share_of_its_oxygens_on_Si": 0.56, "share_of_its_oxygens_on_Hf": 0.44}, "P": {"effective_coordination_number": 3.98, "oxygen_bond_angstrom": 1.536, "share_of_its_oxygens_on_Si": 0.0, "share_of_its_oxygens_on_Hf": 0.62}}, "Si_O_Si_bridges": 42, "oxygens_on_one_Si": 12, "O_O_bonds": 0}, "structure_from_the_learned_potentials": {"cell_angstrom": [10.5, 10.5, 30.0], "elements": "O O O O O O Si O O O O O Si Si O O Si O O Si O O Si Si O O O Si O Si Si O O O O O Si O O O Si O O Si Si Si O Si Si Si Si Si O O Si Si O O O O O Si O O Si O O O O O O O Hf O Hf Hf O Hf Hf Hf O Hf O O O O O O O Hf Hf O Hf Hf O O O O Hf O O O Hf O O O O Hf O O O O O Hf O O O Hf Hf Hf O Hf O O O Hf Hf O O O O O O O O O O Hf Hf O O O Hf O O La O O O La O O O La O La O O O P O O O La La P", "tags": "1101110100001111010000111111010101100110101000101111100111111001100000012111212122221221212121112122112121121112211121111222212211221222212111221111111111111111111111", "positions_angstrom": [[8.472, 4.634, 10.982], [4.46, 0.076, 14.583], [5.738, 10.232, 6.437], [5.507, 7.445, 13.705], [4.498, 5.743, 11.23], [6.994, 0.748, 15.322], [6.43, 6.566, 7.666], [1.929, 5.367, 11.497], [1.25, 0.537, 7.55], [0.655, 1.933, 5.43], [3.642, 8.702, 6.876], [6.142, 5.999, 9.187], [4.996, 2.541, 11.88], [5.086, 6.771, 10.162], [10.059, 1.31, 9.23], [5.187, 2.157, 16.038], [0.728, 7.141, 8.067], [2.236, 1.837, 9.605], [9.621, 7.134, 5.52], [8.644, 1.46, 8.405], [10.139, 5.967, 7.824], [3.02, 0.403, 5.758], [3.378, 5.084, 12.174], [2.866, 0.341, 14.41], [7.124, 9.321, 12.805], [8.472, 2.27, 12.125], [5.427, 5.492, 15.429], [1.645, 2.922, 15.486], [0.461, 9.756, 5.325], [6.459, 7.941, 12.473], [0.999, 1.764, 8.587], [3.412, 5.766, 13.669], [2.16, 6.698, 7.414], [0.954, 7.19, 9.668], [6.205, 3.363, 11.212], [4.944, 6.432, 6.951], [1.363, 0.512, 5.934], [7.849, 2.45, 9.443], [6.461, 7.906, 16.671], [7.773, 0.113, 8.179], [3.452, 0.739, 9.786], [8.379, 9.39, 6.008], [7.614, 6.766, 12.453], [7.14, 9.61, 7.065], [4.124, 10.233, 6.815], [3.674, 7.267, 7.586], [5.608, 1.987, 13.283], [10.28, 2.947, 6.415], [1.095, 6.738, 11.206], [4.509, 6.577, 14.664], [1.864, 9.519, 11.67], [7.795, 3.136, 10.939], [8.851, 4.969, 13.653], [0.056, 8.493, 7.471], [9.87, 8.713, 6.018], [5.575, 1.249, 14.726], [2.41, 10.318, 12.966], [10.133, 6.514, 11.862], [3.736, 3.513, 12.22], [3.547, 7.465, 15.611], [2.564, 1.932, 14.576], [9.252, 5.818, 6.468], [8.962, 2.128, 6.953], [5.741, 7.963, 11.022], [8.788, 5.659, 12.194], [9.746, 4.379, 5.824], [3.961, 7.389, 9.181], [6.796, 8.162, 7.729], [7.65, 5.815, 6.873], [4.055, 0.388, 8.308], [0.745, 3.134, 7.73], [2.876, 9.882, 10.441], [5.152, 6.626, 23.145], [6.494, 2.533, 18.412], [3.458, 0.42, 19.86], [7.056, 5.656, 20.111], [5.151, 2.742, 24.618], [6.584, 9.003, 20.829], [3.401, 4.037, 24.248], [9.032, 0.134, 19.467], [1.652, 2.742, 24.621], [6.902, 9.289, 24.246], [10.402, 0.259, 22.86], [6.901, 2.788, 22.664], [0.814, 3.978, 14.626], [5.154, 7.994, 24.616], [5.151, 10.434, 24.67], [1.476, 3.646, 20.267], [3.399, 2.787, 22.663], [1.546, 2.421, 18.279], [3.401, 9.288, 24.246], [8.659, 1.61, 21.043], [6.899, 4.038, 24.248], [10.047, 3.164, 20.53], [4.672, 9.424, 20.743], [8.4, 0.189, 17.561], [3.401, 0.26, 22.856], [4.96, 1.622, 21.03], [8.649, 6.624, 23.146], [10.405, 8.038, 22.66], [3.441, 5.559, 19.845], [8.206, 4.008, 20.44], [10.402, 9.286, 24.247], [10.368, 1.654, 19.239], [3.402, 5.51, 22.859], [1.363, 8.06, 16.989], [6.92, 0.279, 19.692], [1.651, 6.624, 23.144], [2.156, 10.019, 15.581], [10.21, 9.072, 18.995], [5.489, 6.921, 21.018], [8.652, 7.993, 24.617], [8.651, 10.435, 24.675], [6.736, 2.388, 20.424], [2.641, 9.003, 19.335], [8.273, 4.14, 16.691], [10.402, 2.786, 22.666], [6.432, 0.804, 17.416], [10.171, 7.898, 20.564], [3.513, 3.773, 20.647], [8.678, 9.31, 21.005], [5.152, 1.375, 23.146], [3.402, 8.037, 22.662], [1.651, 5.184, 24.671], [5.151, 5.184, 24.673], [3.02, 9.088, 17.269], [1.651, 1.374, 23.148], [8.653, 2.743, 24.621], [2.487, 3.624, 16.724], [5.631, 4.166, 20.456], [8.648, 5.184, 24.674], [6.9, 5.51, 22.858], [10.224, 4.017, 18.433], [6.905, 8.039, 22.661], [1.651, 7.992, 24.615], [6.904, 0.262, 22.858], [1.652, 10.433, 24.674], [3.476, 7.521, 20.391], [10.4, 4.038, 24.25], [8.55, 5.854, 18.566], [8.639, 6.66, 21.039], [10.031, 5.789, 16.609], [8.653, 1.375, 23.149], [10.399, 5.51, 22.86], [0.36, 9.846, 11.33], [1.199, 6.625, 15.225], [1.517, 7.077, 21.005], [2.222, 0.572, 18.074], [3.534, 2.604, 19.022], [7.936, 6.583, 15.234], [9.828, 0.691, 14.328], [4.755, 10.372, 17.874], [0.57, 2.063, 16.414], [9.005, 10.482, 12.368], [6.064, 5.881, 18.246], [9.132, 2.801, 14.67], [4.513, 1.399, 10.824], [1.932, 7.895, 12.003], [6.877, 7.968, 19.113], [5.939, 7.414, 17.986], [2.017, 1.103, 20.985], [9.726, 7.958, 14.947], [4.457, 7.708, 18.271], [10.288, 9.869, 16.25], [4.829, 4.016, 17.264], [9.27, 4.901, 17.604]]}, "structure_after_r2SCAN": {"cell_angstrom": [10.5, 10.5, 30.0], "elements": "O O O O O O Si O O O O O Si Si O O Si O O Si O O Si Si O O O Si O Si Si O O O O O Si O O O Si O O Si Si Si O Si Si Si Si Si O O Si Si O O O O O Si O O Si O O O O O O O Hf O Hf Hf O Hf Hf Hf O Hf O O O O O O O Hf Hf O Hf Hf O O O O Hf O O O Hf O O O O Hf O O O O O Hf O O O Hf Hf Hf O Hf O O O Hf Hf O O O O O O O O O O Hf Hf O O O Hf O O La O O O La O O O La O La O O O P O O O La La P", "tags": "1101110100001111010000111111010101100110101000101111100111111001100000012111212122221221212121112122112121121112211121111222212211221222212111221111111111111111111111", "positions_angstrom": [[8.402, 4.655, 10.85], [4.329, 0.014, 14.15], [5.738, 10.232, 6.437], [5.483, 7.321, 13.624], [4.497, 5.698, 11.187], [6.844, 0.581, 15.13], [6.43, 6.566, 7.666], [1.912, 5.296, 11.328], [1.25, 0.537, 7.55], [0.655, 1.933, 5.43], [3.642, 8.702, 6.876], [6.142, 5.999, 9.187], [4.96, 2.508, 11.777], [5.075, 6.758, 10.152], [10.051, 1.318, 9.235], [4.977, 1.922, 15.858], [0.728, 7.141, 8.067], [2.227, 1.816, 9.612], [9.621, 7.134, 5.52], [8.644, 1.46, 8.405], [10.139, 5.967, 7.824], [3.02, 0.403, 5.758], [3.333, 5.01, 12.045], [2.726, 0.294, 14.164], [7.039, 9.331, 12.778], [8.39, 2.273, 11.992], [5.262, 5.356, 15.303], [1.499, 2.847, 15.257], [0.461, 9.756, 5.325], [6.416, 7.938, 12.43], [0.999, 1.764, 8.587], [3.31, 5.687, 13.532], [2.16, 6.698, 7.414], [0.921, 7.189, 9.655], [6.121, 3.358, 11.059], [4.944, 6.432, 6.951], [1.363, 0.512, 5.934], [7.805, 2.47, 9.352], [6.262, 7.79, 16.491], [7.773, 0.113, 8.179], [3.413, 0.678, 9.774], [8.379, 9.39, 6.008], [7.608, 6.81, 12.299], [7.14, 9.61, 7.065], [4.124, 10.233, 6.815], [3.674, 7.267, 7.586], [5.622, 2.038, 13.183], [10.28, 2.947, 6.415], [1.068, 6.674, 11.163], [4.405, 6.475, 14.53], [1.718, 9.421, 11.508], [7.718, 3.166, 10.831], [8.665, 4.886, 13.522], [0.056, 8.493, 7.471], [9.87, 8.713, 6.018], [5.455, 1.126, 14.513], [2.115, 10.366, 12.746], [10.143, 6.392, 11.87], [3.668, 3.439, 12.078], [3.432, 7.398, 15.425], [2.452, 1.881, 14.369], [9.252, 5.818, 6.468], [8.962, 2.128, 6.953], [5.678, 7.985, 10.991], [8.716, 5.639, 12.098], [9.746, 4.379, 5.824], [3.961, 7.389, 9.181], [6.796, 8.162, 7.729], [7.65, 5.815, 6.873], [4.055, 0.388, 8.308], [0.745, 3.134, 7.73], [2.778, 9.804, 10.323], [4.917, 6.361, 22.877], [6.316, 2.295, 18.157], [3.219, 0.182, 19.602], [6.835, 5.425, 19.87], [4.916, 2.477, 24.35], [6.365, 8.814, 20.597], [3.166, 3.773, 23.98], [8.848, -0.109, 19.21], [1.417, 2.478, 24.353], [6.668, 9.024, 23.978], [10.167, -0.006, 22.592], [6.666, 2.523, 22.396], [0.687, 3.901, 14.378], [4.919, 7.729, 24.348], [4.916, 10.169, 24.402], [1.248, 3.423, 20.069], [3.165, 2.522, 22.395], [1.338, 2.225, 18.028], [3.167, 9.023, 23.978], [8.435, 1.36, 20.784], [6.664, 3.773, 23.98], [9.82, 2.917, 20.274], [4.45, 9.182, 20.494], [8.223, -0.046, 17.316], [3.167, -0.005, 22.588], [4.748, 1.358, 20.769], [8.415, 6.359, 22.878], [10.17, 7.774, 22.392], [3.218, 5.319, 19.55], [7.983, 3.774, 20.168], [10.167, 9.021, 23.979], [10.145, 1.439, 18.964], [3.168, 5.246, 22.591], [1.161, 7.951, 16.674], [6.717, 0.04, 19.426], [1.416, 6.359, 22.876], [2.077, 9.931, 15.338], [10.031, 8.85, 18.758], [5.243, 6.651, 20.769], [8.417, 7.728, 24.349], [8.416, 10.17, 24.407], [6.515, 2.147, 20.159], [2.437, 8.774, 19.063], [8.108, 4.022, 16.477], [10.168, 2.521, 22.398], [6.243, 0.558, 17.184], [9.934, 7.634, 20.283], [3.268, 3.558, 20.407], [8.469, 9.059, 20.749], [4.918, 1.11, 22.877], [3.168, 7.772, 22.393], [1.416, 4.919, 24.403], [4.916, 4.919, 24.405], [2.862, 8.889, 16.986], [1.417, 1.109, 22.88], [8.418, 2.478, 24.353], [2.302, 3.513, 16.528], [5.403, 3.923, 20.161], [8.413, 4.919, 24.406], [6.665, 5.245, 22.59], [10.033, 3.816, 18.223], [6.67, 7.774, 22.392], [1.416, 7.728, 24.347], [6.669, -0.003, 22.59], [1.418, 10.169, 24.405], [3.249, 7.282, 20.119], [10.166, 3.773, 23.982], [8.424, 5.721, 18.349], [8.403, 6.405, 20.805], [9.943, 5.596, 16.42], [8.419, 1.111, 22.881], [10.164, 5.246, 22.592], [0.207, 9.585, 11.077], [1.017, 6.482, 14.947], [1.288, 6.828, 20.742], [1.98, 0.38, 17.834], [3.308, 2.39, 18.793], [7.775, 6.435, 15.144], [9.674, 0.569, 14.032], [4.537, 10.158, 17.626], [0.4, 1.955, 16.132], [8.888, 10.436, 12.061], [5.92, 5.684, 17.977], [8.983, 2.68, 14.462], [4.499, 1.28, 10.815], [1.892, 7.831, 11.974], [6.68, 7.735, 18.922], [5.75, 7.219, 17.777], [1.774, 0.85, 20.733], [9.549, 7.794, 14.766], [4.27, 7.478, 18.056], [10.14, 9.736, 15.968], [4.644, 3.808, 17.094], [9.129, 4.744, 17.396]]}, "run_times": ["melt and quench of 2 cells with the learned potential PET-MAD, 64 runs (166 atoms): 2,518 to 6,995 s each on 4 vCPUs (AMD EPYC, Intel Xeon).", "r²SCAN relaxation, 128 runs (166 atoms): 120 to 967 s each on 16 vCPUs (AMD EPYC, Intel Xeon).", "HSE06 single point, 4 runs (166 atoms): 465 to 1,938 s each on 16 vCPUs (AMD EPYC, Intel Xeon)."]}